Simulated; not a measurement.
{"formula": "NH4V(HPO3)2", "space_group": "Cmc2_1", "property": "electric field gradients and quadrupole couplings", "method": {"name": "r²SCAN+U+rVV10 (U = 1 eV on V)", "program": "dft", "known_error": "In our tests on 74 crystals, none a known magnet or with a U, 83 quadrupole couplings lay typically 10% from the measured ones, but small ones can be far off, and in four salts with nearly degenerate d orbitals Fe's Mössbauer splittings were mostly 1.6 to 3 times too large."}, "notes": ["The gradients are for atoms at rest. Vzz is the tensor's principal value of largest size. A coupling is the size of eQVzz/h, for the isotope's tabulated quadrupole moment Q (Stone, IAEA, INDC(NDS)-0833, 2021). A site's number counts its element's sites in the structure's order.", "The gradients are those of the magnetic state, whose order, uneven filling of the orbitals or slight distortion can give a site a gradient or an asymmetry that the structure's symmetry forbids. Where it makes a site's atoms differ, the largest is given. An NQR line leaves out the hyperfine field of that order, which would split it.", "Our tests had no ²H, and no ¹⁴N in a molecule. Where water or a CH₃, NH₃ or NH₄ group turns, a measured coupling is an average, and can be far smaller.", "The remaining notes are on the crystal's structure and ground state.", "In our tests on oxides, the gap in r²SCAN with a U missed measured ones by 0.5 eV on average, and was about as often too wide as too narrow.", "r²SCAN+U+rVV10 can choose the wrong magnetic order, or give one to a crystal that really has none.", "With a U, an order of the d orbitals can distort a crystal far more than it really does."], "caution": "Some of these results are doubtful; see the notes after them.", "structure": {"cell": {"a": 5.306, "b": 9.335, "c": 12.364}, "sites": [["N", "4a", 0, 0.1719, 0], ["H", "4a", 0, 0.0973, 0.0619], ["H", "4a", 0, 0.1712, 0.5501], ["H", "4a", 0, 0.2706, 0.0347], ["H", "4a", 0, 0.5, 0.2339], ["H", "8b", 0.1602, 0.1617, 0.9538], ["V", "4a", 0, 0.1702, 0.2916], ["P", "4a", 0, 0.1625, 0.663], ["P", "4a", 0, 0.4963, 0.8465], ["O", "4a", 0, 0.0024, 0.6875], ["O", "4a", 0, 0.3495, 0.3904], ["O", "8b", 0.2373, 0.4173, 0.8846], ["O", "8b", 0.2381, 0.2387, 0.7002]], "relaxed_in": "r²SCAN+U+rVV10 (U = 1 eV on V)", "starting_structure": "a calculated one from the Materials Cloud three-dimensional crystals database, as copied in the data set Massive Atomic Diversity"}, "values": {"sites": {"N": {"Vzz_1e21_V_per_m2": 0.72, "asymmetry": 0.92, "isotope": "14N", "quadrupole_coupling_size_MHz": 0.356, "highest_NQR_line_MHz": 0.349}, "H1": {"Vzz_1e21_V_per_m2": 2.65, "asymmetry": 0.01, "isotope": "2H", "quadrupole_coupling_size_MHz": 0.183, "highest_NQR_line_MHz": 0.138}, "H2": {"Vzz_1e21_V_per_m2": 1.67, "asymmetry": 0.01, "isotope": "2H", "quadrupole_coupling_size_MHz": 0.116, "highest_NQR_line_MHz": 0.087}, "H3": {"Vzz_1e21_V_per_m2": 3.43, "asymmetry": 0.02, "isotope": "2H", "quadrupole_coupling_size_MHz": 0.237, "highest_NQR_line_MHz": 0.179}, "H4": {"Vzz_1e21_V_per_m2": 1.74, "asymmetry": 0.0, "isotope": "2H", "quadrupole_coupling_size_MHz": 0.121, "highest_NQR_line_MHz": 0.09}, "H5": {"Vzz_1e21_V_per_m2": 2.91, "asymmetry": 0.02, "isotope": "2H", "quadrupole_coupling_size_MHz": 0.201, "highest_NQR_line_MHz": 0.152}, "V": {"Vzz_1e21_V_per_m2": -7.24, "asymmetry": 0.62, "Vzz_axis": "at 74° to its shortest bond (to O)", "isotope": "51V", "quadrupole_coupling_size_MHz": 9.1, "highest_NQR_line_MHz": 1.87}, "P1": {"Vzz_1e21_V_per_m2": -2.25, "asymmetry": 0.2}, "P2": {"Vzz_1e21_V_per_m2": -2.23, "asymmetry": 0.15}, "O1": {"Vzz_1e21_V_per_m2": 8.81, "asymmetry": 0.37, "isotope": "17O", "quadrupole_coupling_size_MHz": 5.45, "highest_NQR_line_MHz": 1.59}, "O2": {"Vzz_1e21_V_per_m2": 7.91, "asymmetry": 0.32, "isotope": "17O", "quadrupole_coupling_size_MHz": 4.9, "highest_NQR_line_MHz": 1.44}, "O3": {"Vzz_1e21_V_per_m2": 8.09, "asymmetry": 0.34, "isotope": "17O", "quadrupole_coupling_size_MHz": 5.01, "highest_NQR_line_MHz": 1.47}, "O4": {"Vzz_1e21_V_per_m2": 9.21, "asymmetry": 0.15, "isotope": "17O", "quadrupole_coupling_size_MHz": 5.7, "highest_NQR_line_MHz": 1.7}}}, "ground_state": {"method": "r²SCAN+U+rVV10", "program": "dft", "energy_above_hull_meV_per_atom": 0, "magnetic_order": "antiferromagnetic"}, "notes_on_the_results": {"notes": ["By Löwdin's projections, V's d orbitals hold 3.16 electrons, and dxy + dx²−y² − (dxz + dyz)/2 − dz² is −0.62, with z along the axis of Vzz. These counts move charge from anions to cations, so they compare only between sites with like neighbours, and to about 0.03 electron. A positive imbalance makes Vzz more positive, but uneven p orbitals, which aren't counted, often outweigh it.", "Where the asymmetry is near 1, Vzz's sign and axis say little.", "The remaining notes are on the crystal's structure and ground state.", "The crystal's relaxation began in space group P6_3mc with 32 atoms in the primitive cell, and didn't keep that symmetry.", "The electrons with a U may settle in several states, and this is the lowest that a search found in this cell."]}, "run_times": {"this_property": ["r²SCAN+U+rVV10 single point with electric field gradients (64 atoms, 72 k-points, spin-polarised): 2.4 min on 16 vCPUs (AMD EPYC).", "r²SCAN+U+rVV10 single point (64 atoms, 72 k-points, spin-polarised): 3.4 min on 16 vCPUs (AMD EPYC).", "Together these used 93 vCPU-minutes."]}}